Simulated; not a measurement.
{"formula": "NiMnSc2O6", "space_group": "P2_1/c", "property": "lattice thermal conductivity", "of": {"temperature_K": 600}, "method": {"name": "the phonons' Boltzmann equation with three-phonon, four-phonon and isotope scattering but none by spins, and wave-like tunnelling between branches, on forces from r²SCAN+U", "program": "The DFT code, phono3py 4.13 and FourPhonon 1.3, with our own scripts for the force constants", "known_error": "In our test of r²SCAN near 300 K on 7 crystals with such strongly damped phonons, it was typically a factor of 1.4 from the measured value, and mostly too low. None of those was a metal or a magnet, or held hydrogen."}, "notes": ["The crystal is taken as perfectly ordered, and any mixing of its elements on one kind of site, as in a solid solution, would usually lower the conductivity, and greatly if their masses differ widely.", "The conductivity is a mean over directions, for the perfect lattice as it is at 0 K, whether or not that survives to this temperature.", "The force constants were fitted to the forces in 70 randomly displaced supercells, with Born charges found by perturbation theory with PBEsol+U, on the crystal as relaxed in that, with a U of 3.9 eV on Mn and 6.2 eV on Ni.", "The forces are those of the ferromagnetic state that was calculated, at 0 K. Heat that the spins carry is left out, and so is their scattering of phonons. That scattering would lower the lattice's part, above all where the spins are disordered. In our test at 300 K, MnF₂, MnO and MnTe, and NiO and Fe₂O₃ with a U, came out at 0.7 to 1.4 times their measured conductivities, but Cr₂O₃ at 3.4 times.", "The strongest bonds set the cubic forces' share, which says little of a loosely held atom.", "The carriers' medians are weighted by the heat that each mode carries, and that of the free path needn't be the product of the other two. These medians follow whichever modes still carry the heat, so more scattering can raise them.", "Branches are counted from the lowest at each wavevector.", "The phonons' mesh has 315 wavevectors, and a listed mode's share of the heat is that of all its equivalent wavevectors together. The modes nearest Γ also stand for the longer waves that the mesh misses, so their shares, and those of the lowest frequencies, depend on the mesh. The four-phonon rates are sampled at random, so the lifetime and share of a mode that is scattered mostly that way can be far off.", "Tunnelling between branches is in the conductivity, and is left out of the shares of the heat and of the medians.", "The grains' walls are taken to scatter every phonon. The values by axis within one grain have the bulk crystal's tunnelling.", "An element's sites are numbered in the order in which the structure lists them.", "The heat capacity and the diffusivity too are the vibrations' alone.", "Wavevectors q are in the reciprocal axes of the conventional cell.", "The remaining notes are on the crystal's structure and ground state.", "In our tests on oxides, the gap in r²SCAN with a U missed measured ones by 0.5 eV on average, and was about as often too wide as too narrow.", "r²SCAN+U can choose the wrong magnetic order, or give one to a crystal that really has none."], "caution": "Some of these results are doubtful; see the notes after them.", "structure": {"cell": {"a": 4.997, "b": 5.346, "c": 8.85, "beta": 123.5}, "sites": [["Ni", "2a", 0, 0, 0], ["Mn", "2d", 0.5, 0, 0.5], ["Sc", "4e", 0.2184, 0.0749, 0.7458], ["O", "4e", 0.1305, 0.1824, 0.4359], ["O", "4e", 0.2486, 0.7024, 0.4241], ["O", "4e", 0.3997, 0.0597, 0.2608]], "relaxed_in": "r²SCAN+U (U = 2.4 eV on Ni and 1.7 eV on Mn)", "starting_structure": "a calculated one from the Materials Project"}, "values": {"conductivity_W_per_m_K": 2.9, "conductivity_by_axis_W_per_m_K": {"a": 2.9, "b": 3.2, "c": 2.8}, "principal_conductivities_W_per_m_K": [2.7, 2.9, 3.2], "isotopically_pure_conductivity_W_per_m_K": 2.9, "conductivity_in_100_nm_grains_W_per_m_K": 2.6, "conductivity_by_axis_within_one_100_nm_grain_W_per_m_K": {"a": 2.7, "b": 2.8, "c": 2.4}, "frequency_below_which_heat_is_carried_in_100_nm_grains_cm-1": {"50%": 99, "90%": 369}, "percent_of_heat_by_the_lowest_three_branches_in_100_nm_grains": 59, "lattice_thermal_diffusivity_mm2_per_s": 0.76, "isochoric_heat_capacity_MJ_per_m3_K": 3.88, "heat_carriers": {"median_free_path_nm": 8.4, "median_speed_km_per_s": 3.9, "median_lifetime_ps": 2.0, "percent_of_heat_capacity_that_carries_half_the_heat": 0.48}, "frequency_below_which_heat_is_carried_cm-1": {"50%": 80, "90%": 332}, "percent_of_heat_by_frequency_cm-1": {"0 to 100": 58, "100 to 200": 19, "200 to 300": 10, "300 to 400": 5, "400 to 500": 2, "500 to 600": 2, "over 600": 3}, "percent_of_heat_by_branch": {"1": 22, "2": 22, "3": 21, "4": 4, "5": 2, "6": 2, "7 to 60": 28}, "modes_that_carry_the_most_heat": [{"branch": 3, "at": "q = (0, 1/7, 0)", "equivalent_wavevectors": 2, "frequency_cm-1": 80, "speed_km_per_s": 8.9, "lifetime_ps": 6.1, "percent_of_heat": 6.7}, {"branch": 1, "at": "q = (0, 0, 1/5)", "equivalent_wavevectors": 2, "frequency_cm-1": 35, "speed_km_per_s": 4.0, "lifetime_ps": 22, "percent_of_heat": 4.3}, {"branch": 3, "at": "q = (1/9, 0, 0)", "equivalent_wavevectors": 2, "frequency_cm-1": 68, "speed_km_per_s": 7.5, "lifetime_ps": 5.5, "percent_of_heat": 3.8}, {"branch": 3, "at": "q = (1/9, 0, −1/5)", "equivalent_wavevectors": 2, "frequency_cm-1": 66, "speed_km_per_s": 7.7, "lifetime_ps": 4.8, "percent_of_heat": 3.4}, {"branch": 2, "at": "q = (1/9, 1/7, −1/5)", "equivalent_wavevectors": 4, "frequency_cm-1": 56, "speed_km_per_s": 4.5, "lifetime_ps": 7.2, "percent_of_heat": 3.1}, {"branch": 1, "at": "q = (1/9, 0, −1/5)", "equivalent_wavevectors": 2, "frequency_cm-1": 34, "speed_km_per_s": 3.9, "lifetime_ps": 14, "percent_of_heat": 2.6}, {"branch": 1, "at": "q = (0, 1/7, 0)", "equivalent_wavevectors": 2, "frequency_cm-1": 41, "speed_km_per_s": 4.5, "lifetime_ps": 8.0, "percent_of_heat": 2.2}, {"branch": 1, "at": "q = (1/9, 1/7, −1/5)", "equivalent_wavevectors": 4, "frequency_cm-1": 50, "speed_km_per_s": 3.9, "lifetime_ps": 6.5, "percent_of_heat": 2.2}], "heat_capacity_weighted_anharmonic_linewidth_percent_of_frequency": 5.7, "cubic_forces_at_classical_thermal_displacements_percent_of_harmonic": 19, "four_phonon_percent_of_heat_carrying_phonons_scattering": 18, "tunnelling_percent_of_conductivity": 35}, "ground_state": {"method": "r²SCAN+U", "program": "dft", "energy_above_hull_meV_per_atom": 22, "magnetic_order": "ferromagnetic"}, "notes_on_the_results": {"notes": ["The direction of the lowest principal value lies 1° from the normal to a and b.", "The conductivity would be 17% higher without four-phonon scattering, and unchanged in the relaxation-time approximation.", "Our own correction for the longest sound waves, which phono3py's mesh samples poorly, gives 12% of the conductivity.", "Tunnelling isn't calculated again for the mean values without four-phonon scattering, with one isotope of each element and in grains, but is held at 1.0 W/(m K).", "By the fitted force constants, the lowest optical mode at Γ is 96 cm⁻¹, with 47% of its kinetic energy on O (27% on O1 and 18% on O2), 29% on Sc and 15% on Mn; and the lowest mode of the waves that double the cell, at q = (0, 0, 1/2), is 84 cm⁻¹, moving the atoms mostly along a, with 35% of its kinetic energy on O (15% on O1 and 11% on O2), 29% on Sc, 20% on Ni and 16% on Mn.", "At 600 K its phonons are strongly damped. Heat then also shifts their frequencies, which is left out, and can change the value by a third or more.", "A separate calculation of its harmonic spectrum, by frozen waves, found no imaginary mode at its own wavevectors."]}, "run_times": {"this_property": ["Drawing of randomly displaced supercells: 2 s on 4 vCPUs (AMD EPYC).", "r²SCAN+U single point, 74 runs (spin-polarised): from 17 s (60 atoms, 6 k-points) to 90 s (100 atoms, 2×2×2 k-mesh) on 16 vCPUs (AMD EPYC), summing to 45 min.", "PBEsol+U single point (20 atoms, 60 k-points, spin-polarised): 17 s on 4 vCPUs (AMD EPYC).", "PBEsol+U single point (20 atoms, 200 k-points, spin-polarised): 15 s on 16 vCPUs (AMD EPYC).", "PBEsol+U relaxation (20 atoms, 60 k-points, spin-polarised, 5 steps): 16 s on 16 vCPUs (AMD EPYC).", "PBEsol+U single point with band energies, 3 runs (20 atoms, 200 k-points, spin-polarised): from 12 s (bands at 59 k-points) to 27 s (bands at 127 k-points) on 16 vCPUs (AMD EPYC), summing to 59 s.", "PBEsol+U DFPT permittivity and Born charges with their ground state (20 atoms, 72 k-points, 384-point k-mesh for the field's response in a reduced basis, spin-polarised): 4.7 min on 16 vCPUs (AMD EPYC).", "phono3py and FourPhonon, phonon Boltzmann transport with three-phonon scattering and randomly sampled four-phonon processes, after a fit of force constants to given forces (20 atoms, 315 three-phonon q-points): 7.3 min on 16 vCPUs (AMD EPYC).", "Together these used 16 vCPU-hours."]}}